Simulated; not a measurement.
{"formula": "RbNa2CuS2", "space_group": "I4/mmm", "property": "effective masses", "method": {"name": "r²SCAN+rVV10 without spin–orbit coupling or phonons, as the bare bands' conductivity masses, averaged over each edge's carriers at 300 K", "program": "The DFT code and BoltzTraP2 26.3.1", "known_error": "In our tests against HSE06 with spin–orbit coupling, r²SCAN's mean masses were 8% off for the electrons of 12 semiconductors and 13% off for the holes of nine, which were mostly too light."}, "notes": ["A carrier's mass is the harmonic mean over directions.", "The distance to the next band is the least at one k-point, among the states within 0.1 eV of the edge.", "Spin–orbit coupling splits a degenerate valence top, and can make the holes' density-of-states mass lighter.", "Coordinates of k are in the reciprocal axes of the conventional cell.", "The remaining notes are on the crystal's structure and ground state.", "r²SCAN+rVV10 puts Cu's and Ag's filled d levels too high, so such a compound's gap is typically 0.6 to 1.1 eV too narrow, and can close."], "values": {"electron_mass_mₑ": 0.4, "electron_masses_by_direction_mₑ": {"in the ab plane": 0.44, "along c": 0.34}, "electron_density_of_states_mass_mₑ": 0.39, "effective_density_of_conduction_states_at_300_K_per_cm3": 6.2e+18, "conduction_bottom_at": "Γ", "distance_to_the_next_conduction_band_eV": 1.85, "hole_mass_mₑ": 2.3, "hole_masses_by_direction_mₑ": {"in the ab plane": 4.4, "along c": 1.2}, "hole_density_of_states_mass_mₑ": 5.0, "effective_density_of_valence_states_at_300_K_per_cm3": 2.8e+20, "valence_top_at": "zone-boundary point k = (0, 0, 1)", "distance_to_the_next_valence_band_eV": 0.0}, "structure": {"cell": {"a": 4.798, "c": 13.795}, "sites": [["Rb", "2a", 0, 0, 0], ["Na", "4d", 0, 0.5, 0.25], ["Cu", "2b", 0, 0, 0.5], ["S", "4e", 0, 0, 0.3481]], "relaxed_in": "r²SCAN+rVV10", "starting_structure": "a calculated one, made by putting other elements into a structure from the Materials Project or the Crystallography Open Database and relaxing it with the learned potential PET-OMat"}, "ground_state": {"method": "r²SCAN+rVV10", "program": "dft", "energy_above_hull_meV_per_atom": 29, "magnetic_order": "none"}, "notes_on_the_results": {"notes": ["Two bands meet at the valence top, to within 5 meV.", "The remaining notes are on the crystal's structure and ground state.", "The crystal's relaxation began in space group I4mm with 6 atoms in the primitive cell, and ended within 0.03 Å of the higher symmetry of space group I4/mmm."]}, "run_times": {"this_property": ["r²SCAN+rVV10 single point with band energies, 2 runs (6 atoms, 75 k-points): 4 s (bands at 23 k-points) and 6 s (bands at 48 k-points) on 4 vCPUs (AMD EPYC).", "r²SCAN+rVV10 single point with band energies, 4 runs (6 atoms, 75 k-points): from 6 s (bands at 246 k-points) to 12 s (bands at 320 k-points) on 16 vCPUs (Intel Xeon), summing to 37 s.", "BoltzTraP2, band interpolation and Boltzmann transport (6 atoms, 3 bands, 522 irreducible k-points): 15 s on 4 vCPUs (AMD EPYC).", "Together these used 12 vCPU-minutes."]}}